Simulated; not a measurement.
{"material": "amorphous SiO₂/largely crystalline HfO₂ with an oxide layer of 50% Mg and 50% U", "family": "dipole layers between amorphous silica and largely crystalline hafnia", "design": {"dopant": "U", "codopant": "Mg", "share": 50}, "added_cations_1e14_per_cm2": {"Mg": 3.63, "U": 3.63}, "method": "Learned potentials made this structure. NEP89 quenched the two films, and PET-MAD relaxed them, and then, with every mass set to 25 u, melted the middle of the stack at 5000 K, held it at 3200 K for 4.5 ps, cooled it to 1400 K in 9 ps and then to 100 K, and relaxed it. r²SCAN at 500 eV (PAW, Γ point, dipole correction) then relaxed it for up to 12 steps, towards 0.12 eV/Å. Atoms tagged 0 stayed where the potentials put them, and those tagged 2 moved as one body. The undoped stacks' and crystalline oxides' values were calculated beforehand in the DFT code, with the same PAW files. A threshold shift is the vacuum step of a blank, which is the same stack with a layer of HfO₂, less this stack's.", "check_against_measurements": "This method missed its check: for six elements, differences between mean shifts were 0.32 V off, where 0.25 was allowed and predicting no change gives 0.44. That supports a large change's direction, and not its size. The other quantities are unchecked. No measured shift was compared for U.", "limits": "There is no silicon channel, gate metal or fixed charge, and the layer was put at the interface by hand. The potentials have no explicit long-range electrostatics. PET-MAD's energies favour large dipoles more than r²SCAN's do, so it probably exaggerates differences between layers. The slab's free faces can set its gap. The melt's height is fixed by an assumed volume for each oxide, which the added thickness mostly repeats.", "note": "This is one small glass. Its step scatters from glass to glass by 0.6 to 1.2 V, depending on the layer, so only the mean of many is a prediction. A state's shares are as the DFT code divides it among the atoms, and another division would give other shares.", "zero_of_the_shifts": "The blank only adds HfO₂ to HfO₂, which should shift nothing, yet its vacuum step lies 0.26 ± 0.05 V from that of the stack with no layer, for an unknown cause. So the zero of these shifts is unsure by about that much, and those from the blank were mostly more negative than the measured ones.", "threshold_shift_of_all_cells_V": {"mean": -0.366, "standard_error": 0.068, "cells": 126, "mean_from_the_stack_with_no_layer": -0.092}, "r2SCAN": {"vacuum_step_hafnia_less_silica_eV": 0.392, "slab_gap_eV": 2.119, "highest_filled_state_shares": {"O": 0.8, "Si": 0.0, "Hf": 0.01, "U": 0.19, "Mg": 0.01}, "lowest_empty_state_shares": {"O": 0.11, "Si": 0.0, "Hf": 0.01, "U": 0.89, "Mg": 0.0}, "threshold_shift_V": -1.446, "largest_force_left_eV_per_angstrom": 0.076, "dopants": {"Mg": {"effective_coordination_number": 4.35, "oxygen_bond_angstrom": 2.04, "share_of_its_oxygens_on_Si": 0.38, "share_of_its_oxygens_on_Hf": 0.44}, "U": {"effective_coordination_number": 4.35, "oxygen_bond_angstrom": 2.015, "share_of_its_oxygens_on_Si": 0.1, "share_of_its_oxygens_on_Hf": 0.62}}, "Si_O_Si_bridges": 45, "oxygens_on_one_Si": 5, "O_O_bonds": 0}, "structure_from_the_learned_potentials": {"cell_angstrom": [10.5, 10.5, 30.0], "elements": "O Si O O O Si Si Si Si O O Si O O Si O O Si O O O Si O O O O O Si Si Si O O O O O Si O Si O Si O O O Si Si O O O Si Si O O Si O Si O O O O O O Si O O Si O O O O O O Si Hf O O Hf O Hf O Hf O O Hf O Hf O O O O O Hf Hf Hf O O Hf O O O Hf O Hf O Hf O O O O Hf Hf Hf Hf O Hf O O O Hf O O O O O Hf O Hf O O O O Hf O O O O Hf O O O O O Hf O O O U O O U O O O O U Mg O O Mg O O O O U Mg O Mg O O", "tags": "000101101000011110101101111000110100010111000001100111101000011001010111222211211122221111112221221122221111221112222112212122111112211121222211111111111111111111111111", "positions_angstrom": [[9.705, 2.914, 5.577], [5.353, 4.503, 6.988], [2.316, 9.972, 6.102], [6.275, 3.607, 10.837], [0.91, 6.389, 7.917], [9.941, 5.314, 13.59], [5.287, 10.491, 11.976], [0.956, 6.766, 6.318], [1.438, 6.958, 11.975], [6.154, 0.969, 8.183], [7.594, 1.298, 6.015], [10.492, 2.656, 8.727], [0.578, 3.699, 7.632], [8.417, 7.728, 11.004], [4.975, 2.68, 11.16], [1.347, 7.127, 10.346], [2.269, 10.048, 10.438], [9.18, 1.547, 6.353], [5.381, 10.096, 10.374], [6.654, 5.392, 6.608], [1.328, 3.24, 11.692], [2.345, 9.81, 12.058], [1.204, 1.643, 9.105], [1.131, 0.161, 12.71], [8.589, 5.857, 14.24], [5.51, 1.582, 12.182], [0.518, 4.583, 14.481], [7.882, 5.614, 7.614], [3.874, 9.891, 6.638], [2.011, 6.292, 9.103], [0.032, 6.744, 12.808], [6.318, 6.239, 10.226], [5.508, 2.968, 6.471], [2.32, 5.645, 12.261], [10.183, 0.298, 6.004], [0.75, 9.684, 6.567], [4.953, 0.424, 5.935], [7.6, 7.13, 9.868], [9.308, 1.839, 7.952], [2.45, 4.332, 11.33], [10.22, 10.442, 10.497], [3.868, 3.694, 11.686], [0.666, 5.363, 5.495], [6.073, 1.426, 6.617], [3.725, 6.947, 6.8], [9.153, 5.271, 6.769], [5.13, 4.514, 8.609], [2.313, 4.827, 9.768], [10.212, 3.203, 11.587], [10.303, 4.247, 6.31], [4.221, 5.457, 6.343], [9.854, 3.332, 10.016], [1.024, 0.07, 9.531], [7.844, 8.57, 14.434], [6.31, 4.681, 9.684], [3.804, 10.355, 8.202], [9.654, 1.846, 12.232], [2.442, 7.147, 5.864], [4.506, 8.368, 6.563], [0.769, 9.697, 8.2], [0.193, 8.203, 6.101], [7.681, 10.02, 13.728], [6.461, 9.705, 12.685], [7.91, 7.113, 8.264], [4.909, 0.551, 9.152], [2.127, 8.282, 12.514], [7.689, 4.542, 8.835], [4.38, 1.927, 9.842], [3.37, 6.848, 8.397], [3.817, 10.184, 12.55], [9.513, 4.458, 12.266], [10.138, 0.322, 12.083], [0.929, 6.554, 24.066], [0.921, 2.552, 22.498], [0.929, 5.077, 22.683], [4.427, 1.3, 24.079], [9.677, 1.157, 20.642], [2.58, 10.108, 19.05], [2.679, 5.403, 24.499], [0.904, 2.262, 20.333], [4.158, 0.944, 18.6], [7.571, 0.772, 14.621], [6.176, 3.963, 22.972], [6.179, 0.152, 24.505], [0.925, 1.297, 24.078], [7.925, 10.33, 22.684], [6.196, 8.934, 20.845], [0.97, 5.935, 18.95], [2.658, 8.952, 20.766], [7.908, 8.855, 18.854], [6.343, 4.89, 19.102], [4.296, 2.249, 20.406], [7.927, 6.553, 24.069], [4.424, 7.801, 22.491], [0.927, 10.332, 22.677], [9.656, 4.943, 19.223], [2.676, 2.594, 24.453], [7.922, 2.553, 22.493], [9.942, 7.623, 16.39], [9.657, 10.191, 19.174], [6.18, 7.843, 24.446], [7.926, 1.302, 24.077], [4.428, 10.328, 22.69], [2.677, 3.961, 22.977], [6.059, 1.186, 20.392], [2.639, 1.118, 20.615], [0.907, 0.731, 18.819], [1.061, 1.914, 15.886], [6.177, 9.215, 22.974], [9.676, 9.218, 22.963], [6.134, 10.456, 18.72], [2.869, 5.155, 18.783], [6.145, 9.259, 16.899], [4.428, 6.548, 24.074], [2.671, 7.846, 24.444], [9.669, 2.597, 24.455], [7.923, 7.803, 22.484], [0.998, 7.426, 20.42], [4.531, 8.849, 18.853], [9.678, 5.408, 24.497], [4.426, 5.077, 22.684], [9.701, 3.696, 20.884], [9.677, 7.848, 24.434], [4.602, 7.538, 20.43], [4.424, 2.549, 22.494], [2.676, 9.214, 22.969], [2.737, 9.21, 17.101], [6.199, 3.694, 20.834], [9.691, 6.436, 20.67], [4.709, 6.213, 18.663], [7.925, 7.556, 20.407], [9.678, 0.153, 24.494], [6.177, 5.402, 24.497], [0.806, 8.693, 18.853], [4.412, 2.338, 15.124], [7.902, 2.263, 20.388], [2.672, 0.151, 24.498], [7.983, 6.154, 18.82], [7.926, 5.08, 22.681], [0.929, 7.802, 22.48], [6.174, 2.594, 24.448], [9.675, 3.965, 22.978], [4.57, 3.602, 18.877], [9.877, 5.042, 17.035], [9.644, 8.967, 20.833], [4.618, 2.766, 16.869], [2.614, 3.698, 20.611], [6.122, 4.285, 16.97], [0.365, 3.488, 16.404], [0.439, 3.327, 18.676], [2.723, 3.848, 17.126], [9.064, 9.851, 12.779], [9.084, 10.077, 16.927], [4.386, 7.886, 16.856], [8.026, 1.333, 16.379], [6.239, 6.354, 20.647], [2.75, 6.579, 17.177], [8.695, 7.595, 12.994], [8.008, 0.879, 18.838], [8.868, 3.034, 15.987], [2.855, 6.449, 20.468], [6.98, 6.788, 16.419], [8.136, 8.318, 16.613], [7.877, 4.885, 15.976], [4.362, 7.641, 15.065], [1.206, 7.78, 17.149], [7.982, 3.629, 18.934], [6.202, 1.456, 17.232]]}, "structure_after_r2SCAN": {"cell_angstrom": [10.5, 10.5, 30.0], "elements": "O Si O O O Si Si Si Si O O Si O O Si O O Si O O O Si O O O O O Si Si Si O O O O O Si O Si O Si O O O Si Si O O O Si Si O O Si O Si O O O O O O Si O O Si O O O O O O Si Hf O O Hf O Hf O Hf O O Hf O Hf O O O O O Hf Hf Hf O O Hf O O O Hf O Hf O Hf O O O O Hf Hf Hf Hf O Hf O O O Hf O O O O O Hf O Hf O O O O Hf O O O O Hf O O O O O Hf O O O U O O U O O O O U Mg O O Mg O O O O U Mg O Mg O O", "tags": "000101101000011110101101111000110100010111000001100111101000011001010111222211211122221111112221221122221111221112222112212122111112211121222211111111111111111111111111", "positions_angstrom": [[9.705, 2.914, 5.577], [5.353, 4.503, 6.988], [2.316, 9.972, 6.102], [6.261, 3.611, 10.831], [0.91, 6.389, 7.917], [9.903, 5.444, 13.581], [5.279, 10.519, 12.001], [0.956, 6.766, 6.318], [1.419, 7.009, 11.954], [6.154, 0.969, 8.183], [7.594, 1.298, 6.015], [10.492, 2.656, 8.727], [0.578, 3.699, 7.632], [8.36, 7.81, 11.021], [4.953, 2.699, 11.15], [1.358, 7.162, 10.321], [2.26, 10.06, 10.436], [9.18, 1.547, 6.353], [5.383, 10.115, 10.393], [6.654, 5.392, 6.608], [1.296, 3.306, 11.719], [2.328, 9.852, 12.063], [1.204, 1.643, 9.105], [1.106, 0.214, 12.687], [8.575, 6.044, 14.229], [5.478, 1.613, 12.182], [0.528, 4.808, 14.483], [7.882, 5.614, 7.614], [3.874, 9.891, 6.638], [2.011, 6.292, 9.103], [-0.013, 6.83, 12.726], [6.332, 6.244, 10.216], [5.508, 2.968, 6.471], [2.313, 5.704, 12.244], [10.183, 0.298, 6.004], [0.75, 9.684, 6.567], [4.953, 0.424, 5.935], [7.595, 7.169, 9.873], [9.308, 1.839, 7.952], [2.433, 4.373, 11.345], [10.202, 10.472, 10.479], [3.847, 3.716, 11.671], [0.666, 5.363, 5.495], [6.073, 1.426, 6.617], [3.725, 6.947, 6.8], [9.153, 5.271, 6.769], [5.13, 4.514, 8.609], [2.298, 4.833, 9.768], [10.182, 3.278, 11.595], [10.303, 4.247, 6.31], [4.221, 5.457, 6.343], [9.868, 3.377, 10.004], [1.016, 0.074, 9.531], [7.913, 8.8, 14.561], [6.313, 4.686, 9.683], [3.804, 10.355, 8.202], [9.629, 1.903, 12.196], [2.442, 7.147, 5.864], [4.506, 8.368, 6.563], [0.769, 9.697, 8.2], [0.193, 8.203, 6.101], [7.692, 10.188, 13.772], [6.448, 9.782, 12.768], [7.91, 7.113, 8.264], [4.909, 0.551, 9.152], [2.108, 8.327, 12.512], [7.689, 4.542, 8.835], [4.374, 1.932, 9.828], [3.37, 6.848, 8.397], [3.798, 10.224, 12.551], [9.476, 4.518, 12.294], [10.115, 0.382, 12.058], [1.021, 7.133, 24.193], [1.013, 3.13, 22.625], [1.021, 5.656, 22.81], [4.519, 1.879, 24.206], [9.767, 1.713, 20.772], [2.669, 10.666, 19.177], [2.77, 5.982, 24.626], [0.991, 2.814, 20.476], [4.247, 1.523, 18.719], [7.632, 1.016, 14.558], [6.268, 4.542, 23.099], [6.271, 0.73, 24.632], [1.017, 1.875, 24.205], [8.017, 10.909, 22.811], [6.283, 9.507, 20.961], [1.047, 6.496, 19.052], [2.742, 9.513, 20.884], [7.983, 9.406, 18.998], [6.436, 5.44, 19.216], [4.387, 2.815, 20.549], [8.019, 7.131, 24.196], [4.516, 8.379, 22.618], [1.019, 10.911, 22.804], [9.752, 5.498, 19.337], [2.768, 3.172, 24.58], [8.014, 3.132, 22.62], [10.019, 8.083, 16.498], [9.743, 10.752, 19.305], [6.271, 8.422, 24.573], [8.018, 1.88, 24.204], [4.52, 10.907, 22.817], [2.769, 4.54, 23.104], [6.143, 1.752, 20.503], [2.738, 1.678, 20.748], [0.996, 1.289, 18.959], [1.153, 2.345, 16.09], [6.269, 9.794, 23.101], [9.768, 9.796, 23.09], [6.249, 10.987, 18.871], [2.934, 5.692, 18.91], [6.258, 9.734, 17.014], [4.52, 7.126, 24.201], [2.763, 8.424, 24.571], [9.761, 3.176, 24.582], [8.015, 8.382, 22.611], [1.078, 7.987, 20.544], [4.632, 9.413, 18.983], [9.77, 5.987, 24.624], [4.518, 5.655, 22.81], [9.802, 4.256, 20.997], [9.769, 8.427, 24.561], [4.687, 8.104, 20.566], [4.516, 3.128, 22.62], [2.768, 9.793, 23.096], [2.852, 9.761, 17.238], [6.285, 4.259, 20.948], [9.785, 6.987, 20.792], [4.787, 6.774, 18.756], [8.02, 8.105, 20.549], [9.77, 0.732, 24.621], [6.269, 5.98, 24.624], [0.884, 9.252, 18.966], [4.524, 2.9, 15.268], [7.996, 2.824, 20.52], [2.764, 0.73, 24.624], [8.086, 6.72, 18.938], [8.018, 5.659, 22.808], [1.021, 8.381, 22.607], [6.266, 3.173, 24.575], [9.767, 4.544, 23.105], [4.649, 4.164, 19.005], [9.892, 5.48, 17.12], [9.737, 9.524, 20.951], [4.688, 3.252, 17.03], [2.698, 4.268, 20.718], [6.211, 4.753, 17.11], [0.426, 3.924, 16.537], [0.558, 3.882, 18.795], [2.817, 4.394, 17.232], [9.023, 9.94, 12.75], [9.123, 10.549, 17.03], [4.477, 8.381, 17.017], [8.045, 1.706, 16.301], [6.32, 6.916, 20.751], [2.816, 7.142, 17.276], [8.655, 7.754, 13.078], [8.091, 1.425, 18.985], [8.951, 3.403, 16.077], [2.94, 7.012, 20.568], [7.074, 7.221, 16.562], [8.209, 8.758, 16.789], [7.956, 5.28, 16.119], [4.459, 8.171, 15.224], [1.28, 8.377, 17.249], [8.075, 4.185, 19.061], [6.284, 1.913, 17.273]]}, "run_times": ["melt and quench of 2 cells with the learned potential PET-MAD, 64 runs (168 atoms): 2,465 to 4,937 s each on 4 vCPUs (AMD EPYC, Intel Xeon).", "r²SCAN relaxation, 128 runs (168 atoms): 427 to 2,432 s each on 16 vCPUs (AMD EPYC, Intel Xeon).", "HSE06 single point, 4 runs (168 atoms): 837 to 1,033 s each on 16 vCPUs (AMD EPYC)."]}